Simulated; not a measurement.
{"formula": "NdYbS3", "space_group": "Cmcm", "property": "magnetic ground state among collinear orders", "method": {"name": "r²SCAN", "program": "our DFT code", "known_error": "On compounds of Ce, Yb and the actinides in our tests, it told rightly whether a magnet has a net moment or is an antiferromagnet in 29 of 41, and gave moments to 30 of 43 that have no magnetic order."}, "notes": ["The moments are spins alone, and a site's is that within a sphere whose radius is about 0.4 of its atom's shortest bond.", "A label such as S1 counts that element's sites, in the structure's order.", "The values with spin–orbit coupling rest on a further run, with no atom moved and the spins started along c. All the others leave it out. That run, and the one without it on the same k-points, are VASP's in r²SCAN, since our DFT code can't add it with our PAW files that hold 4f electrons in the core. VASP's hold them there too.", "Nd is calculated as trivalent, with its 4f electrons held in the core, so their moment and levels are left out. Its PAW file is pslibrary's, regenerated with an added f projector that was set by agreement with VASP.", "r²SCAN binds trivalent Yb too weakly, by about 0.6 eV for each Yb atom beyond its usual error, and divalent YbCl₂ by 0.4, in our tests against measurement. It also puts Yb's filled 4f levels too high, which narrows the gap of a compound of divalent Yb or closes it.", "The ground state's values with spin–orbit coupling are our DFT code's without it, plus the changes that VASP finds in r²SCAN, since our DFT code can't add it with our PAW files that hold 4f electrons in the core.", "r²SCAN can give a metal moments that are too large, or that the real one lacks, and can choose the wrong order."], "caution": "Some of these results are doubtful; see the notes after them.", "structure": {"cell": {"a": 3.894, "b": 12.595, "c": 9.509}, "sites": [["Nd", "4c", 0, 0.2526, 0.25], ["Yb", "4a", 0, 0, 0], ["S", "4c", 0, 0.9128, 0.25], ["S", "8f", 0, 0.3569, 0.5654]], "relaxed_in": "r²SCAN", "starting_structure": "a calculated one from the Materials Project"}, "values": {"magnetic_order_without_the_4f_moments_of_Nd": "antiferromagnetic", "kind_of_order_is_decided_in_this_method": true, "net_moment_without_the_4f_moments_of_Nd_μB_per_formula_unit": 0.0, "site_moments_without_the_4f_moments_of_Nd_μB": {"Yb": [0.72, -0.72], "S1": [0.04, -0.04, 0.0]}, "with_spin_orbit": {"sizes_of_spin_moments_without_the_4f_moments_of_Nd_μB": {"Yb": 0.63}}, "without_it_on_the_same_k_points": {"sizes_of_spin_moments_without_the_4f_moments_of_Nd_μB": {"Yb": 0.72}}, "list_of_orders": [{"order": "the ground state's order (spins opposed in all of the Yb–Yb pairs at 3.89 Å, half at 4.75 Å and half at 6.59 Å)", "energy_meV_per_magnetic_atom": -17.6}, {"order": "spins opposed in all of the Yb–Yb pairs at 3.89 Å, all at 4.75 Å and half at 6.59 Å", "energy_meV_per_magnetic_atom": -16.9}, {"order": "spins opposed in all of the Yb–Yb pairs at 3.89 Å, none at 4.75 Å and half at 6.59 Å", "energy_meV_per_magnetic_atom": -15.6}, {"order": "spins opposed in none of the Yb–Yb pairs at 3.89 Å, half at 4.75 Å and all at 6.59 Å", "energy_meV_per_magnetic_atom": -2.8}, {"order": "parallel spins", "energy_meV_per_magnetic_atom": 0}]}, "ground_state": {"method": "r²SCAN", "program": "our DFT code", "energy_above_hull_meV_per_atom": 19}, "notes_on_the_results": {"notes": ["By their coarse meshes of k-points, the list's energies can be several meV off.", "Two compounds that might be among its lowest competing phases, NdYb₃S₆ (from the Materials Project, space group P2_1/m, with 20 atoms in its primitive cell) and Nd₄Yb₁₁S₂₂ (structure by analogy, space group C2/m, with 37 atoms in its primitive cell), went uncalculated, so the energy above the hull may be too low.", "One structure of this formula that might lie lower, NdYbS₃ (structure by analogy, space group P2_1/m, with 40 atoms in its primitive cell), went uncalculated, so the energy above the hull may be too low.", "Spins are opposed in all of the Yb–Yb pairs at 3.89 Å and in half at 4.75 Å. The spins form (111) layers 1.7 Å apart, two up and two down.", "This is the lowest state found from 15 collinear starts. The list's distances and energies, per Yb, are from rougher runs with fewer k-points, on the structure relaxed from parallel spins. With the full k-points, and relaxed only where that promised a gain, this state lies 17.6 meV per Yb below parallel spins. Relaxing this order promised next to no gain, so its structure is the one to which the parallel start relaxed. The list leaves out further states, from −1.3 up.", "With an open 4f shell on Yb, the crystal may really have a gap: in our tests r²SCAN left none in NaYbS₂, to which HSE06 gave 2.2 eV.", "Spin–orbit coupling takes the ground state's density of states at the Fermi level from 0.16 to 0.24 per eV per atom."]}}